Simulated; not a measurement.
{"formula": "RbSnP", "space_group": "P6_3mc", "property": "spin–orbit splittings at the band edges", "method": {"name": "r²SCAN with spin–orbit coupling", "program": "dft", "known_error": "In our tests on 11 semiconductors with no atom heavier than tellurium, r²SCAN's split-off energies were typically 5% under the measured ones (in Carrier and Wei, arXiv:cond-mat/0403409), while its gaps are usually too narrow, and its spin splittings have had only one test against measurement (Sakano et al., arXiv:1205.3005)."}, "notes": ["The bands, and so the gap, were made self-consistent with spin–orbit coupling, with no atom moved.", "Coordinates of k are in the reciprocal axes of the conventional cell."], "caution": "The crystal's structure or ground state is in some doubt; see the notes after the results.", "values": {"r²SCAN_gap_without_the_coupling_eV": 1.08, "r²SCAN_gap_with_the_coupling_eV": 1.07, "valence_top_at": "near k = (0.03, 0, 0)", "conduction_bottom_at": "Γ", "valence_spin_splitting_meV": 10, "valence_spin_splitting_coefficient_α_eV_Å": 0.13, "conduction_spin_splitting_meV": 5, "conduction_spin_splitting_coefficient_α_eV_Å": 0.37}, "structure": {"cell": {"a": 4.024, "c": 13.229}, "sites": [["Rb", "2b", "1/3", "2/3", 0], ["Sn", "2a", 0, 0, 0.2263], ["P", "2b", "1/3", "2/3", 0.3207]], "relaxed_in": "r²SCAN+rVV10", "starting_structure": "a calculated one, made by putting other elements into a structure from the Materials Project or the Crystallography Open Database and relaxing it with the learned potential PET-OMat"}, "ground_state": {"method": "r²SCAN+rVV10", "program": "dft", "energy_above_hull_meV_per_atom": 0, "magnetic_order": "none"}, "notes_on_the_results": {"notes": ["Without the coupling, neither edge is a threefold level that lies clear of the other bands, so no split-off energy is given.", "Spins at the valence edge: the band's two branches lie 9.8 meV apart. The edge lies 0.050 Å⁻¹ from Γ, where time reversal makes them meet, and 4.8 meV higher than the band there. Near Γ they part by 2αk, with a linear coefficient α of 0.13 eV Å across [0 0 1] and next to nothing along it. The spins circle round the point at right angles to k, in Rashba's pattern. Their component along any one axis makes up at most 50% of their squared length, with each direction of k weighted by its splitting squared. Rashba's pattern makes up 100% of the spins' squared length, with the same weights.", "Spins at the conduction edge: the band's two branches lie 4.6 meV apart. The edge lies 0.006 Å⁻¹ from Γ, where time reversal makes them meet, and 1.2 meV lower than the band there. Near Γ they part by 2αk, with a linear coefficient α of 0.37 eV Å across [0 0 1] and next to nothing along it. The spins circle round the point at right angles to k, in Rashba's pattern. Their component along any one axis makes up at most 50% of their squared length, with each direction of k weighted by its splitting squared. Rashba's pattern makes up 100% of the spins' squared length, with the same weights.", "The remaining notes are on the crystal's structure and ground state.", "At its size, the gap in r²SCAN+rVV10 is typically 20 to 40% too narrow, by our tests, and can be under half the real one."]}, "run_times": {"this_property": ["r²SCAN single point, 2 runs (6 atoms): 7 s (72 k-points) and 10 s (243 k-points) on 4 vCPUs (Intel Xeon).", "r²SCAN single point with band energies, 2 runs (6 atoms, 72 k-points): 8 s (bands at 3 k-points) and 11 s (bands at 48 k-points) on 4 vCPUs (Intel Xeon).", "r²SCAN+SOC single point with band energies (6 atoms, 72 k-points, with a search for the band edges over many further k-points): 15 s on 16 vCPUs (Intel Xeon).", "Together these used 6.4 vCPU-minutes."]}}